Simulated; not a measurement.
{"formula": "LuVO4", "space_group": "P4/nbm", "property": "refractive index and optical absorption", "method": {"name": "r²SCAN by independent particles, moved to HSE06's gap, without excitons, local fields, phonons or spin–orbit coupling", "program": "dft", "known_error": "In our tests on 54 crystals with direct gaps over 1.2 eV, it missed the refractive index measured below the gap by 3% on average, while Abbe numbers were about a quarter too high, and absorption near the edge was often only half the measured."}, "notes": ["r²SCAN puts lutetium's filled 4f level too high, so it may form the valence top here or mix into it, where a real crystal's doesn't.", "The onsets share the error of HSE06's gap. In our tests on 25 oxides of early transition metals to which it gave 2 to 4 eV, HSE06 missed the measured gap, mostly an edge of absorption, by 0.4 eV on average, and was usually too wide.", "The remaining notes are on the crystal's structure and ground state.", "In our tests on thirteen oxides of pentavalent V, the gap in r²SCAN was from 13% narrower than the measured one to 30% wider, and more often wider."], "structure": {"origin_choice": 2, "cell": {"a": 5.335, "c": 4.714}, "sites": [["Lu", "2a", 0.25, 0.25, 0], ["V", "2d", 0.75, 0.25, 0.5], ["O", "8m", 0.0767, 0.9233, 0.2587]], "relaxed_in": "r²SCAN", "starting_structure": "a calculated one from the Open Quantum Materials Database"}, "values": {"refractive_index_at_long_wavelengths": 2.26, "electronic_permittivity": 5.12, "refractive_index_at_589_nm": 2.34, "refractive_index_at_589_nm_by_polarisation": {"across c": 2.28, "along c": 2.47}, "birefringence_at_long_wavelengths": 0.168, "birefringence_at_589_nm": 0.187, "abbe_number": 21, "onset_of_direct_absorption_at_1_per_μm_eV": 4.0, "onset_above_band_gap_eV": 0.34, "onset_of_direct_absorption_at_10_per_μm_eV": 4.47, "direct_absorption_at_589_nm_per_μm": 0, "efficiency_of_an_ideal_solar_cell_0.5_μm_thick_by_direct_absorption_percent": 0.1}, "ground_state": {"method": "r²SCAN", "program": "dft", "energy_above_hull_meV_per_atom": 75, "magnetic_order": "none"}, "notes_on_the_results": {"notes": ["Every transition is moved up by 1.17 eV, which makes the least direct gap 3.66 eV, as in HSE06. That is also its band gap.", "The transition across r²SCAN's least direct gap, at Γ, is forbidden or nearly so: its Kane energy 2|p|²/m is under 0.01 eV. The first transition at that point whose mean Kane energy is 1 eV or more lies 1.14 eV higher.", "Direct absorption that is under 1 per μm, but can still matter in a thick piece, begins at the least direct gap of 3.66 eV.", "Some polarisation reaches 1 per μm at 3.86 eV, and at 4.11 eV all of them do, a spread of 0.25 eV. By axis, it is first reached at 4.11 eV across c and 3.86 eV along c.", "Up to 11 eV, the mean ε₂, smoothed by 0.1 eV, has peaks of 8.1 at 5.2 eV and 6.7 at 8.0 eV.", "The remaining notes are on the crystal's structure and ground state.", "The crystal's relaxation began in space group P2/c with 12 atoms in the primitive cell, and ended within 0.03 Å of the higher symmetry of space group P4/nbm.", "The crystal lies 75 meV per atom above another structure of this formula, a measured one (COD 9013518) in space group I4_1/amd."]}, "run_times": {"this_property": ["HSE06 single point with band energies (12 atoms, 90 k-points, bands at 7 k-points): 20 s on 16 vCPUs (AMD EPYC).", "r²SCAN single point with independent-particle optics (12 atoms, 120 k-points, 60-point k-mesh for the optics, 114 bands, k·p interpolation between the k-points): 80 s on 4 vCPUs (AMD EPYC).", "r²SCAN single point with independent-particle optics (12 atoms, 120 k-points, 1 k-point for the optics, 37 empty bands): 21 s on 4 vCPUs (AMD EPYC).", "Together these used 12 vCPU-minutes."]}}